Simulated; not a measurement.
{"formula": "Sb3Se4", "space_group": "C2/m", "property": "plasma frequency and Fermi velocity", "method": {"name": "r²SCAN+rVV10", "program": "The DFT code and BoltzTraP2 26.3.1", "known_error": "In our tests on 28 metals, its plasma frequencies missed the measured ones by 13% in the median and were mostly too high, most of all in the magnets Fe and FeSn, at 1.7 and 2.6 times the measured."}, "notes": ["BoltzTraP2 interpolated the bands from 783 irreducible k-points. The sums over the Fermi surface are at 300 K, without spin–orbit coupling. The plasma frequency is Drude's, unscreened. All electrons are taken to have one mean free path λ, which isn't calculated. Correlations that make electrons heavier are left out."], "caution": "The crystal's structure or ground state is in some doubt; see the notes after the results.", "values": {"plasma_frequency_eV": 2.67, "rms_fermi_velocity_1e5_m_per_s": 5.4, "resistivity_times_mean_free_path_1e-16_ohm_m2": 39.6, "lowest_plasma_frequency_eV": 1.35, "highest_plasma_frequency_eV": 3.28, "resistivity_times_mean_free_path_along_best_axis_1e-16_ohm_m2": 27.8, "resistivity_times_mean_free_path_along_worst_axis_1e-16_ohm_m2": 119}, "structure": {"cell": {"a": 15.814, "b": 3.925, "c": 7.082, "beta": 112.61}, "sites": [["Sb", "2a", 0, 0, 0], ["Sb", "4i", 0.2578, 0, 0.2672], ["Se", "4i", 0.1356, 0, 0.4671], ["Se", "4i", 0.3779, 0, 0.0343]], "relaxed_in": "r²SCAN+rVV10", "starting_structure": "a calculated one from the Alexandria database"}, "ground_state": {"method": "r²SCAN+rVV10", "program": "dft", "energy_above_hull_meV_per_atom": 137, "magnetic_order": "none"}, "notes_on_the_results": {"notes": ["The plasma frequency is 3.28 eV at 23° from [101], 2.96 along b and 1.35 at 21° from [10−1], with a root mean square of 2.67. On their own k-mesh, these sums have 0.27 states per eV and atom at the Fermi level.", "The resistivity times λ is 27.8 × 10⁻¹⁶ Ω m² at 22° from [101], 31.8 along b and 119 at 22° from [10−1], with a harmonic mean of 39.6.", "The remaining notes are on the crystal's structure and ground state.", "Another structure of this formula, one built by analogy with a form of Bi₃Se₄, in space group R-3m, whose strongest bonds, judged by their lengths, form layers, lies 33 meV per atom below the crystal."]}, "run_times": {"this_property": ["r²SCAN+rVV10 single point with band energies, 5 runs (7 atoms, 240 k-points): from 9 s (bands at 112 k-points) to 18 s (bands at 320 k-points) on 16 vCPUs (AMD EPYC), summing to 71 s.", "BoltzTraP2, band interpolation and Boltzmann transport, 3 runs (7 atoms, 2 bands): from 3 s (112 irreducible k-points) to 6 s (783 irreducible k-points) on 4 vCPUs (AMD EPYC), summing to 12 s.", "Together these used 20 vCPU-minutes."]}}